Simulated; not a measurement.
{"formula": "PrFe4P12", "space_group": "Im-3", "property": "the elastic constants, and the bulk, shear and Young's moduli", "method": {"name": "small strains, starting from the crystal as relaxed in vdW-DF3-opt2", "program": "VASP 6.6.1", "run_in": "vdW-DF3-opt2", "as_run": ["VASP strained the relaxed crystal, in vdW-DF3-opt2."], "in_general": "The cell is strained slightly along each independent direction, its atoms are relaxed, and the elastic constants are read from the stresses, in the ground state's own method and magnetic order. The moduli are Hill's means for a dense polycrystal at 0 K. They say how a perfect crystal gives at first, and nothing of when it yields or breaks. Our DFT code, VASP or ABINIT gives the forces and stresses, and our own scripts fit the constants to them. Outside our DFT code they also relax the atoms, and they correct VASP's stress for its cutoff.", "caveats": ["Our PAW files hold the 4f electrons of Pr in the core, as those of a trivalent ion, so its 4f moments and levels are left out unless a method treats that shell by name."]}, "notes": ["VASP strained the relaxed crystal, in vdW-DF3-opt2."], "values": {"bulk_modulus_in_GPa": 160, "shear_modulus_in_GPa": 121, "Young's_modulus_in_GPa": 290}, "structure": {"cell": {"a": 7.8}, "sites": [["Pr", "2a", 0, 0, 0], ["Fe", "8c", 0.25, 0.25, 0.25], ["P", "24g", 0, 0.1522, 0.3526]], "relaxed_in": "vdW-DF3-opt2", "starting_structure": "a measured one from the Crystallography Open Database"}, "notes_on_the_results": {"notes": ["Elastic constants in GPa (atoms relaxed under strains of about 2%): C₁₁ = 333, C₁₂ = 74.0, C₄₄ = 116.", "A polycrystal, by Hill's mean: bulk modulus 160 GPa, shear modulus 121 GPa, Young's modulus 290 GPa, Poisson's ratio 0.20."]}, "run_times": {"this_calculation": ["The learned potential PET-OMat, finite-difference Hessian to precondition DFT's relaxation, 2 runs (17 atoms): 12 to 13 s each on 4 vCPUs (AMD EPYC).", "VASP, vdW-DF3-opt2 relaxation in a fixed cell for the elastic constants, 2 runs (17 atoms, 9×9×9 k-mesh, 3 steps): 15 to 30 min each on 32 vCPUs.", "Together these used 24 vCPU-hours."]}}